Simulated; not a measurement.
{"property": "core-level binding energies and their shifts (XPS)", "surface": "bare Co(0001)", "species": "Hacac (acetylacetone (enol)), adsorbed whole. 2 of its C are each bonded to 1 Co of the surface; 1 of its O is bonded to 3 Co of the surface; 1 of its C is bonded to 2 Co of the surface.", "structure_from": "r²SCAN+rVV10 in our DFT code relaxed it, after a search with a learned potential. It's the lowest structure found in which the adsorbate stays whole, and its reactions, which may lead lower, weren't searched for. In that functional it lies at -1.37 eV from the clean slab and the free adsorbate.", "series": ["Core levels after adsorption of the β-diketones on bare Co(0001), changing the end groups", "Core levels after adsorption of Hacac on the close-packed faces of bare metals, changing the metal", "Core levels after adsorption of Hacac on the metals, nitrides and oxides that meet in selective deposition, changing the surface"], "slab": "The slab was cut from the bulk crystal, with 4 atomic layers. The lowest 2 are held at the bulk's places. Here its cell has 64 Co, 5 C, 2 O and 8 H in all, on 0.84 nm², which makes 1.19 of the added species per nm².", "definition": "A binding energy is the energy that takes one electron out of that atom's core shell, with the other electrons relaxed and the nuclei held, as in the main line of an X-ray photoelectron spectrum (XPS). It counts from the Fermi level. For a shift from a gas, the clean face's work function is added. A shift is this line less the other, so that a positive one is a higher binding energy. Its initial-state part is the change in the depth of the shell's Kohn–Sham level without a hole, and its final-state part is the rest, which is negative where the hole is better screened. Satellites, multiplets and vibrations are left out.", "method": "Plane-wave PAW DFT in VASP 6.6.1, in r²SCAN, RPBE and PBEsol, all on that one structure, with a cutoff of 450 eV, real-space projectors, Gaussian smearing of 0.15 eV, a shifted 3×3 mesh, and the Coulomb kernel cut off across the vacuum. The PAW files are Co, C, O and H. Each energy is the difference of two self-consistent total energies, with and without the hole (ΔSCF). The hole is spherical and has no spin, and the rest of the core is frozen. The runs are spin-polarised, with a free moment. The electron goes to the Fermi level. Our own classical correction, for a charge and its mirror image with the calculated dipole, takes out the repulsion of the hole's periodic images. Charges are Bader's, from critic2, and count the hole's own. They're only a rough guide to a shift, since a hole makes its atom's basin swell, and the border between two atoms of one element moves easily. So a species' gain of Bader electrons overstates what the hole draws from the slab, most of all where its atom is bonded to the surface. A bond here is a distance within about 0.4 Å of the sum of two covalent radii.", "scale": "The calculation gives only differences, so each functional is made to match one measured line of each element, which no shift depends on: O 1s at 539.9 eV in H2O gas (as given by Ozaki et al., 2016); C 1s at 290.84 eV in CH4 gas (as given by Wang and Chong, 2025); Co 2p3/2 at 778.06 eV from the Fermi level in CoTe₂ (as given by Shelke et al., 2025).", "known_errors": "Our lab check was on faces of metals, clean and with atoms or small molecules. r²SCAN missed 19 measured shifts of the substrate's own top atoms by 0.07 eV on average, or 20% of their mean size (RPBE by 0.06 eV and PBEsol by 0.06 eV), and by 0.1 at most, and had the right sign in 15 of the 15 of 0.2 eV or more. It missed 34 binding energies by 0.20 eV on average, or 0.05% (RPBE by 0.26 eV and PBEsol by 0.27 eV), and by 0.7 at most. In a change of those from one species or surface to another it missed by 0.29 eV, or 23% of the changes' mean size. That met our own marks. It had no case like this one, with such a species on this sort of substrate, so these values' errors may be larger. The scale of Co is set in a metallic crystal, and carries over to other materials less well. On such scales r²SCAN's binding energies of gases were off from measurements by -0.1 to +0.1 eV for Sn, -1.2 to -0.3 eV for Ti, -1.1 to -0.3 eV for Cr, +0.3 to +0.4 eV for Fe and +0.2 to +0.9 eV for Co (at most 0.3%), and no other element was tested. A distance between such a line and another element's has that error too, and shifts between like compounds should be surer. On the molecules by which we chose the PAW files, r²SCAN's shifts differed on average from those of all-electron PySCF, whose whole core relaxes, by 0.03 eV for O (2%; 8 molecules; 0.05 eV in the final-state part alone), 0.05 eV for C (1%; 10 molecules; 0.03 eV in the final-state part alone) and 0.04 eV for Co (5%; 2 molecules; 0.17 eV in the final-state part alone). In tests on Al, Cu or Ru, a line moved by 0.02 eV on average and 0.07 at most with the holes twice as far apart, at the same coverage (6 holes, in PBEsol); by 0.01 eV on average and 0.02 at most with a finer k-mesh (6 holes, in PBEsol); by 0.04 eV on average and 0.14 at most with a cutoff of 600 eV and exact projectors (6 holes, in r²SCAN). At the top of a tall species the holes' distance moved one by 0.11 eV. No thicker slab of a metal was tested. No shift of a surface species from a free molecule was checked against measurements, and such a one also has the error of the face's vacuum level. The lines are for this coverage, and include the field of the species in the other cells. In three PBEsol tests outside metals, a quarter of the coverage moved a line by 0.14 to 0.37 eV, or 14 to 27% of the species' change to the vacuum level. A line also depends on its structure: bonds 0.02 Å shorter moved one molecule's Hf 4f by 0.22 eV.", "substrate": {"about": "Its own lines are of a hole in a supercell of 36 atoms of the bulk crystal, at the slab's calculated lattice. The scales' crystals have lattices of their own, so even a pure metal's line can differ a little from the one that sets its scale.", "binding_energy_eV": {"Co 2p3/2": {"r²SCAN": 778.42, "RPBE": 778.29, "PBEsol": 778.35}}, "clean_face's_work_function_eV": {"r²SCAN": 5.01, "RPBE": 4.78, "PBEsol": 5.1}, "work_function_with_the_species_in_r²SCAN_eV": 3.97}, "lines": [{"line": "O 1s", "atom": "O1", "which_is": "O in Hacac, bonded to C, and to 3 Co of the surface", "atoms_like_it_with_itself": 1, "bond_lengths_ang": {"C": [1.36], "surface Co": [2.06, 2.12, 2.23]}, "hydrogen_bonds": ["accepted from O, 2.04 Å from the H"], "binding_energy_eV": {"r²SCAN": 531.36, "RPBE": 531.28, "PBEsol": 531.45}, "shifts": [{"from": "free Hacac's O bonded to C", "eV": {"RPBE": -1.07, "PBEsol": -0.77}, "initial-state_part_in_r²SCAN_eV": 2.52, "final-state_part_in_r²SCAN_eV": -3.36}], "in_r²SCAN": {"bader_charge_without_and_with_the_hole_e": [-1.16, -0.76], "species'_gain_of_bader_electrons_with_the_hole": 0.73, "correction_for_the_hole's_images_already_included_eV": 0.0}}, {"line": "C 1s", "atom": "C2", "which_is": "C in Hacac, bonded to H and 2 C, and to 2 Co of the surface", "atoms_like_it_with_itself": 1, "bond_lengths_ang": {"H": [1.1], "C": [1.46, 1.47], "surface Co": [2.19, 2.31]}, "height_over_the_clean_face's_outermost_heavy_atom_ang": 1.9, "binding_energy_eV": {"r²SCAN": 284.51, "RPBE": 284.52, "PBEsol": 284.62}, "shifts": [{"from": "free Hacac's C bonded to H and 2 C", "eV": {"r²SCAN": -0.61, "RPBE": -0.75, "PBEsol": -0.52}, "initial-state_part_in_r²SCAN_eV": 2.4, "final-state_part_in_r²SCAN_eV": -3.01}], "in_r²SCAN": {"bader_charge_without_and_with_the_hole_e": [-0.22, -1.19], "species'_gain_of_bader_electrons_with_the_hole": 0.83, "correction_for_the_hole's_images_already_included_eV": -0.01}}, {"line": "C 1s", "atom": "C3", "which_is": "C in Hacac, bonded to O and 2 C, and to Co of the surface", "atoms_like_it_with_itself": 2, "bond_lengths_ang": {"O": [1.38], "C": [1.47, 1.51], "surface Co": [2.03]}, "height_over_the_clean_face's_outermost_heavy_atom_ang": 2.2, "binding_energy_eV": {"r²SCAN": 285.33, "RPBE": 285.4, "PBEsol": 285.56}, "shifts": [{"from": "free Hacac's C bonded to O and 2 C (the mean of 2 such atoms, at 292.87 eV in r²SCAN)", "eV": {"r²SCAN": -2.52, "RPBE": -2.46, "PBEsol": -2.19}, "initial-state_part_in_r²SCAN_eV": 1.08, "final-state_part_in_r²SCAN_eV": -3.6}], "in_r²SCAN": {"bader_charge_without_and_with_the_hole_e": [0.46, -0.58], "species'_gain_of_bader_electrons_with_the_hole": 0.98, "range_of_the_like_atoms'_initial-state_shifts_from_this_one_eV": [0.0, 0.11], "correction_for_the_hole's_images_already_included_eV": 0.0}}, {"line": "O 1s", "atom": "O4", "which_is": "O in Hacac, bonded to H and C", "atoms_like_it_with_itself": 1, "bond_lengths_ang": {"H": [0.97], "C": [1.38]}, "hydrogen_bonds": ["donated to O, 2.04 Å from the H"], "height_over_the_clean_face's_outermost_heavy_atom_ang": 2.7, "binding_energy_eV": {"r²SCAN": 532.31, "RPBE": 532.26, "PBEsol": 532.27}, "shifts": [{"from": "free Hacac's O bonded to H and C", "eV": {"r²SCAN": -1.36, "RPBE": -1.53, "PBEsol": -1.34}, "initial-state_part_in_r²SCAN_eV": 1.16, "final-state_part_in_r²SCAN_eV": -2.52}], "in_r²SCAN": {"bader_charge_without_and_with_the_hole_e": [-1.19, -0.78], "species'_gain_of_bader_electrons_with_the_hole": 0.72, "correction_for_the_hole's_images_already_included_eV": -0.02}}, {"line": "C 1s", "atom": "C5", "which_is": "C in Hacac, bonded to 3 H and C", "atoms_like_it_with_itself": 2, "bond_lengths_ang": {"H": [1.09, 1.09, 1.1], "C": [1.51]}, "height_over_the_clean_face's_outermost_heavy_atom_ang": 2.9, "binding_energy_eV": {"r²SCAN": 284.6, "RPBE": 284.58, "PBEsol": 284.5}, "shifts": [{"from": "free Hacac's C bonded to 3 H and C (the one at 291.21 eV in r²SCAN, 1.49 Å from its heavy neighbour)", "eV": {"RPBE": -1.76, "PBEsol": -1.59}, "initial-state_part_in_r²SCAN_eV": 0.83, "final-state_part_in_r²SCAN_eV": -2.43}], "in_r²SCAN": {"bader_charge_without_and_with_the_hole_e": [-0.01, -1.12], "species'_gain_of_bader_electrons_with_the_hole": 0.62, "range_of_the_like_atoms'_initial-state_shifts_from_this_one_eV": [0.0, 0.19], "correction_for_the_hole's_images_already_included_eV": -0.05}}, {"line": "Co 2p3/2", "atom": "Co6", "which_is": "surface Co bonded to 9 Co, and to 2 C and O of the species", "atoms_like_it_with_itself": 1, "bond_lengths_ang": {"Co": "2.42 to 2.56", "species C": [1.97, 2.31], "species O": [2.23]}, "height_over_the_clean_face's_outermost_heavy_atom_ang": 0.1, "doubt": "The atom has a moment, so its measured line is split by the hole's spin, and this is only about the mean of those parts.", "binding_energy_eV": {"r²SCAN": 778.36, "RPBE": 778.16, "PBEsol": 778.2}, "shifts": [{"from": "the substrate's own line", "eV": {"r²SCAN": -0.06, "RPBE": -0.13, "PBEsol": -0.15}, "initial-state_part_in_r²SCAN_eV": -0.06, "final-state_part_in_r²SCAN_eV": 0.0}], "in_r²SCAN": {"bader_charge_without_and_with_the_hole_e": [0.14, 0.02], "moment_without_and_with_the_hole_muB": [1.59, 0.28], "correction_for_the_hole's_images_already_included_eV": 0.0}}, {"line": "Co 2p3/2", "atom": "Co7", "which_is": "surface Co bonded to 9 Co, and to 2 C of the species", "atoms_like_it_with_itself": 1, "bond_lengths_ang": {"Co": "2.43 to 2.54", "species C": [2.03, 2.19]}, "height_over_the_clean_face's_outermost_heavy_atom_ang": 0.2, "doubt": "The atom has a moment, so its measured line is split by the hole's spin, and this is only about the mean of those parts.", "binding_energy_eV": {"r²SCAN": 778.35, "RPBE": 778.23, "PBEsol": 778.27}, "shifts": [{"from": "the substrate's own line", "eV": {"r²SCAN": -0.06, "RPBE": -0.06, "PBEsol": -0.08}, "initial-state_part_in_r²SCAN_eV": -0.24, "final-state_part_in_r²SCAN_eV": 0.18}], "in_r²SCAN": {"bader_charge_without_and_with_the_hole_e": [0.07, -0.03], "moment_without_and_with_the_hole_muB": [1.44, 0.28], "correction_for_the_hole's_images_already_included_eV": 0.0}}, {"line": "Co 2p3/2", "atom": "Co8", "which_is": "surface Co bonded to 9 Co, and to O of the species", "atoms_like_it_with_itself": 2, "bond_lengths_ang": {"Co": "2.42 to 2.54", "species O": [2.12]}, "height_over_the_clean_face's_outermost_heavy_atom_ang": 0.1, "doubt": "The atom has a moment, so its measured line is split by the hole's spin, and this is only about the mean of those parts.", "binding_energy_eV": {"r²SCAN": 778.29, "RPBE": 778.09, "PBEsol": 778.14}, "shifts": [{"from": "the substrate's own line", "eV": {"r²SCAN": -0.12, "RPBE": -0.2, "PBEsol": -0.21}, "initial-state_part_in_r²SCAN_eV": -0.15, "final-state_part_in_r²SCAN_eV": 0.03}], "in_r²SCAN": {"bader_charge_without_and_with_the_hole_e": [0.16, 0.03], "moment_without_and_with_the_hole_muB": [1.9, 0.54], "correction_for_the_hole's_images_already_included_eV": 0.0}}], "agreement_of_the_functionals": {"shifts_whose_sign_they_agree_on": 6, "shifts_whose_sign_they_disagree_on": 0, "other_shifts_within_0.1_eV_of_zero_in_one_or_more": 2, "their_mean_span": "0.18 eV, or 20% of the shifts' mean size"}, "clean_face's_top_atoms'_binding_energies_in_r²SCAN_eV": ["Co bonded to 9 Co, 0.0 Å deep: 778.28", "Co bonded to 12 Co, 1.9 Å deep: 778.47"], "structure": {"about": "In Å, with z along the outward normal. The atoms with lines are numbered, and the rest of the species and the slab's nearest atoms follow.", "cell_ang": [[9.853, 0.0, 0.0], [-4.927, 8.533, 0.0], [0.0, 0.0, 20.0]], "atoms": ["O1 0.00 0.00 0.00", "C2 2.37 0.03 0.32", "C3 2.52 1.46 0.57", "O4 1.45 2.18 1.09", "C5 3.77 1.92 1.27", "Co6 1.35 -0.90 -1.53", "Co7 2.59 1.30 -1.45", "Co8 -1.19 -0.87 -1.52", "C 0.89 -1.79 1.38", "C 1.10 -0.68 0.41", "H 0.02 -2.40 1.09", "H 0.69 -1.37 2.38", "H 1.77 -2.44 1.44", "H 3.23 -0.57 0.65", "H 3.66 1.75 2.35", "H 4.65 1.37 0.92", "H 3.94 2.98 1.12", "H 0.62 1.78 0.79", "Co 0.05 1.31 -1.59", "Co 3.80 -0.86 -1.59", "Co 1.31 -2.26 -3.53", "Co -3.61 -0.86 -1.62", "Co 2.54 -0.14 -3.52", "Co 3.78 3.42 -1.63", "Co -2.38 -2.99 -1.63", "Co -1.15 -2.26 -3.53", "Co -2.37 -0.15 -3.53", "Co 2.56 -3.01 -1.63", "Co 5.03 1.28 -1.63", "Co 0.08 -0.15 -3.51", "Co 3.76 1.98 -3.52", "Co 1.32 3.41 -1.61", "Co 0.09 -3.02 -1.63", "Co 1.33 1.97 -3.49", "Co -2.41 1.29 -1.64", "Co -1.14 3.41 -1.63", "Co 3.78 -2.27 -3.54", "Co -3.62 -2.28 -3.55", "Co 5.00 -0.15 -3.54", "Co -1.14 1.98 -3.55", "Co -2.39 -4.41 -3.55"]}, "run_times": ["the ground state of a slab in VASP, in PBEsol and then RPBE and then r²SCAN (79 atoms): 4,872 s on 16 vCPUs (AMD EPYC).", "a core hole of a slab in VASP, in PBEsol and then RPBE and then r²SCAN, 8 runs (79 atoms): 3,416 to 7,302 s each on 16 vCPUs (AMD EPYC, Intel Xeon)."]}